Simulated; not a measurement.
{"formula": "Ba2CaFeV2F14", "space_group": "C2/c", "property": "Bader charges", "method": {"name": "r²SCAN+U (U = 2.5 eV on Fe and 1 eV on V), with Bader's analysis of the density", "program": "our DFT code", "known_error": "In our tests on over 100 crystals, our DFT code's and VASP's mean charges of an element differed by 0.01 e in the median, and by about 0.3 e at most, in perchlorates, where our DFT code's match a calculation with all the electrons."}, "notes": ["A Bader charge is not an oxidation state: in a salt it's usually smaller, and in an alloy it also counts how the atoms share the space.", "Our own script averages the atoms' charges, and gives any maximum of the density on a bond between two like atoms of a non-metal or metalloid to those atoms.", "The remaining notes are on the crystal's structure and ground state.", "In our tests on five chlorides and bromides, the gap in r²SCAN with a U was up to 1.5 eV too narrow. We have tested no fluoride, whose gap may be several eV too narrow.", "r²SCAN+U can choose the wrong magnetic order, or give one to a crystal that really has none."], "structure": {"cell": {"a": 13.733, "b": 5.376, "c": 14.917, "beta": 91.46}, "sites": [["Ba", "8f", 0.1912, 0.4517, 0.1213], ["Ca", "4e", 0, 0.943, 0.25], ["Fe", "4a", 0, 0, 0], ["V", "8f", 0.1204, 0.4998, 0.3761], ["F", "8f", 0.0104, 0.4101, 0.6577], ["F", "8f", 0.0546, 0.0851, 0.1191], ["F", "8f", 0.0851, 0.3212, 0.4837], ["F", "8f", 0.1255, 0.2169, 0.2949], ["F", "8f", 0.1293, 0.2007, 0.9525], ["F", "8f", 0.1607, 0.2862, 0.7764], ["F", "8f", 0.2471, 0.0594, 0.5898]], "relaxed_in": "r²SCAN+U (U = 2.5 eV on Fe and 1 eV on V)", "starting_structure": "a calculated one from the Materials Project"}, "values": {"mean_charges_e": {"Ba": 1.77, "Ca": 1.7, "Fe": 1.61, "V": 2.11, "F": -0.79}, "mean_basin_volumes_Å3": {"Ba": 23.5, "Ca": 11.4, "Fe": 9.7, "V": 7.7, "F": 13.7}}, "ground_state": {"method": "r²SCAN+U", "program": "our DFT code", "energy_above_hull_meV_per_atom": 0, "magnetic_order": "ferrimagnetic"}, "run_times": {"this_property": ["Our DFT code, r²SCAN+U single point with Bader charges (40 atoms, 80 k-points, spin-polarised): 72 s on 16 vCPUs (AMD EPYC)."]}}